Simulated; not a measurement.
{"material": "amorphous SiO₂/largely crystalline HfO₂ with an oxide layer of 75% Pa and 25% Ga", "family": "dipole layers between amorphous silica and largely crystalline hafnia", "design": {"dopant": "Pa", "codopant": "Ga", "share": 25}, "added_cations_1e14_per_cm2": {"Ga": 1.81, "Pa": 5.44}, "method": "Learned potentials made this structure. NEP89 quenched the two films, and PET-MAD relaxed them, and then, with every mass set to 25 u, melted the middle of the stack at 5000 K, held it at 3200 K for 4.5 ps, cooled it to 1400 K in 9 ps and then to 100 K, and relaxed it. r²SCAN at 500 eV (PAW, Γ point, dipole correction) then relaxed it for up to 12 steps, towards 0.12 eV/Å. Atoms tagged 0 stayed where the potentials put them, and those tagged 2 moved as one body. The undoped stacks' and crystalline oxides' values were calculated beforehand in the DFT code, with the same PAW files. A threshold shift is the vacuum step of a blank, which is the same stack with a layer of HfO₂, less this stack's.", "check_against_measurements": "This method missed its check: for six elements, differences between mean shifts were 0.32 V off, where 0.25 was allowed and predicting no change gives 0.44. That supports a large change's direction, and not its size. The other quantities are unchecked. No measured shift was compared for Ga. No measured shift was compared for Pa.", "limits": "There is no silicon channel, gate metal or fixed charge, and the layer was put at the interface by hand. The potentials have no explicit long-range electrostatics. PET-MAD's energies favour large dipoles more than r²SCAN's do, so it probably exaggerates differences between layers. The slab's free faces can set its gap. The melt's height is fixed by an assumed volume for each oxide, which the added thickness mostly repeats.", "note": "This is one small glass. Its step scatters from glass to glass by 0.6 to 1.2 V, depending on the layer, so only the mean of many is a prediction. A state's shares are as the DFT code divides it among the atoms, and another division would give other shares.", "zero_of_the_shifts": "The blank only adds HfO₂ to HfO₂, which should shift nothing, yet its vacuum step lies 0.26 ± 0.05 V from that of the stack with no layer, for an unknown cause. So the zero of these shifts is unsure by about that much, and those from the blank were mostly more negative than the measured ones. This layer's mean shift is negative from the blank and positive from the stack with no layer, so the calculation doesn't show which way it moves a threshold.", "threshold_shift_of_all_cells_V": {"mean": -0.136, "standard_error": 0.065, "cells": 128, "mean_from_the_stack_with_no_layer": 0.129}, "r2SCAN": {"vacuum_step_hafnia_less_silica_eV": -1.25, "slab_gap_eV": 3.022, "highest_filled_state_shares": {"O": 0.77, "Si": 0.0, "Hf": 0.0, "Pa": 0.22, "Ga": 0.0}, "lowest_empty_state_shares": {"O": 0.12, "Si": 0.0, "Hf": 0.0, "Pa": 0.88, "Ga": 0.0}, "threshold_shift_V": 0.703, "largest_force_left_eV_per_angstrom": 0.778, "dopants": {"Ga": {"effective_coordination_number": 4.37, "oxygen_bond_angstrom": 1.886, "share_of_its_oxygens_on_Si": 0.11, "share_of_its_oxygens_on_Hf": 0.56}, "Pa": {"effective_coordination_number": 5.22, "oxygen_bond_angstrom": 2.171, "share_of_its_oxygens_on_Si": 0.29, "share_of_its_oxygens_on_Hf": 0.24}}, "Si_O_Si_bridges": 44, "oxygens_on_one_Si": 8, "O_O_bonds": 0}, "structure_from_the_learned_potentials": {"cell_angstrom": [10.5, 10.5, 29.0], "elements": "O O Si Si O O O O O Si O O O Si Si Si O O Si O Si O O Si O Si O Si O O O O O O O Si Si O Si O Si Si Si O O O Si Si O Si O O O O Si O O Si O O O O O O Si O O O O O Si O Hf O O O O Hf Hf Hf O O O O O Hf O Hf O Hf O O O O Hf Hf O O Hf O O O Hf Hf Hf O O O O Hf O O Hf O O Hf Hf O O O O O O O O Hf O Hf O O O O Hf O O O Hf Hf O Hf O O Hf O Pa O O O O O O O Pa Pa O O Pa Pa O O O O O O O Pa Ga O O Ga", "tags": "01011100010100111110101100111011011000000010000101000001101110110101001122121222111121212111222212121112122211222112112212211112111212212221121211111111111111111111111111", "positions_angstrom": [[4.548, 9.423, 6.043], [9.97, 3.656, 8.953], [1.286, 8.733, 8.652], [0.729, 2.726, 9.416], [10.107, 1.71, 13.099], [3.479, 0.475, 10.023], [8.358, 1.677, 8.213], [8.595, 7.397, 7.506], [8.01, 4.345, 7.318], [4.533, 6.247, 10.016], [7.079, 8.586, 5.553], [0.191, 1.862, 10.659], [4.397, 6.359, 8.43], [4.321, 5.8, 6.933], [4.932, 8.534, 11.705], [5.87, 9.972, 15.64], [8.743, 8.624, 9.894], [4.907, 8.628, 15.829], [8.786, 0.749, 13.247], [0.946, 1.65, 8.195], [9.318, 7.345, 8.981], [2.76, 8.645, 7.964], [5.93, 1.346, 9.445], [0.863, 1.886, 12.118], [8.089, 6.135, 5.327], [7.242, 4.876, 5.974], [6.33, 9.267, 11.265], [4.344, 1.736, 9.538], [7.307, 5.189, 14.217], [6.336, 0.711, 5.071], [4.319, 7.783, 10.432], [3.466, 5.324, 10.783], [6.229, 2.314, 7.111], [6.077, 5.845, 10.29], [1.835, 3.206, 12.366], [0.662, 1.818, 6.584], [0.393, 9.435, 5.977], [3.767, 2.085, 8.045], [6.037, 2.273, 5.513], [2.039, 2.406, 6.008], [8.977, 3.139, 7.782], [6.831, 1.205, 8.111], [2.587, 10.173, 11.094], [0.237, 0.528, 5.678], [6.647, 10.227, 7.49], [4.456, 2.57, 5.372], [3.451, 2.866, 6.628], [7.913, 8.821, 11.309], [1.895, 8.942, 5.536], [3.071, 3.808, 11.302], [9.952, 2.892, 6.499], [6.951, 3.549, 5.001], [3.434, 4.455, 6.91], [9.718, 8.455, 5.384], [8.378, 7.651, 5.919], [4.312, 2.799, 10.785], [2.058, 3.489, 9.899], [3.227, 8.516, 6.39], [8.684, 9.964, 12.199], [0.817, 4.684, 15.194], [1.799, 0.559, 12.193], [3.613, 6.975, 6.063], [7.755, 7.232, 11.829], [7.618, 4.476, 11.729], [6.135, 9.835, 5.993], [8.715, 6.036, 9.739], [0.512, 7.299, 8.829], [3.652, 9.462, 12.141], [0.296, 9.447, 7.59], [5.799, 5.492, 6.367], [7.58, 5.859, 10.89], [1.543, 9.336, 10.154], [1.421, 0.006, 22.469], [5.256, 8.76, 21.99], [9.12, 6.928, 19.764], [0.052, 0.01, 23.942], [3.561, 5.257, 18.427], [9.258, 1.755, 23.569], [1.42, 7.006, 22.468], [9.258, 8.754, 23.572], [9.001, 4.914, 17.914], [1.114, 1.78, 18.383], [3.849, 0.031, 20.099], [3.59, 8.74, 18.375], [5.301, 7.009, 23.948], [7.511, 7.022, 18.509], [8.112, 0.005, 23.997], [4.996, 5.272, 19.887], [2.532, 1.756, 22.185], [10.294, 5.197, 19.873], [3.862, 3.437, 20.077], [3.652, 1.643, 18.196], [0.053, 7.008, 23.942], [8.112, 3.506, 23.996], [4.005, 8.754, 23.573], [6.669, 7.006, 22.474], [6.093, 2.171, 18.065], [0.005, 5.262, 21.985], [2.368, 10.458, 18.547], [7.78, 1.756, 22.186], [6.408, 0.2, 20.251], [9.136, 10.46, 20.081], [7.63, 3.51, 18.684], [1.42, 3.506, 22.468], [4.925, 8.747, 19.923], [8.112, 7.005, 23.999], [5.301, 0.008, 23.946], [7.781, 5.257, 22.185], [1.074, 8.707, 18.392], [4.971, 1.744, 19.855], [7.783, 8.755, 22.186], [5.301, 3.508, 23.948], [4.004, 5.255, 23.574], [3.234, 3.407, 16.484], [9.102, 3.543, 20.129], [4.005, 1.754, 23.575], [7.634, 0.007, 18.622], [6.409, 3.472, 20.332], [0.006, 8.76, 21.985], [5.254, 5.26, 21.991], [1.066, 5.14, 18.209], [0.052, 3.507, 23.94], [2.86, 3.507, 23.996], [2.378, 6.686, 13.913], [1.137, 10.491, 20.291], [10.237, 1.731, 19.85], [6.416, 8.721, 18.608], [6.67, 0.005, 22.474], [0.157, 6.318, 12.027], [8.7, 1.767, 18.36], [3.871, 7.007, 20.16], [2.86, 0.005, 23.997], [2.468, 7.03, 18.592], [0.005, 1.761, 21.983], [2.534, 8.756, 22.182], [1.165, 3.559, 20.288], [9.257, 5.256, 23.57], [6.669, 3.506, 22.474], [5.254, 1.761, 21.99], [2.495, 3.436, 18.561], [1.129, 6.914, 20.287], [2.859, 7.006, 23.995], [10.259, 8.737, 19.848], [2.533, 5.256, 22.184], [6.506, 7.134, 14.526], [8.936, 8.933, 18.109], [2.467, 6.973, 16.519], [4.822, 0.678, 15.56], [8.725, 7.775, 14.112], [4.054, 4.13, 12.927], [4.813, 5.911, 15.289], [7.487, 1.725, 13.19], [6.323, 3.554, 13.237], [2.748, 8.626, 15.215], [9.088, 0.164, 14.752], [7.084, 10.326, 16.676], [3.125, 4.896, 14.899], [0.063, 6.512, 13.832], [5.132, 7.487, 12.919], [2.243, 10.111, 16.464], [7.517, 7.353, 16.468], [0.703, 8.679, 14.573], [6.39, 6.929, 20.344], [10.121, 6.878, 16.06], [6.724, 9.382, 14.388], [9.187, 8.925, 15.822], [10.426, 5.215, 16.741], [6.443, 5.257, 18.398], [5.598, 3.19, 15.1], [4.784, 2.212, 16.553]]}, "structure_after_r2SCAN": {"cell_angstrom": [10.5, 10.5, 29.0], "elements": "O O Si Si O O O O O Si O O O Si Si Si O O Si O Si O O Si O Si O Si O O O O O O O Si Si O Si O Si Si Si O O O Si Si O Si O O O O Si O O Si O O O O O O Si O O O O O Si O Hf O O O O Hf Hf Hf O O O O O Hf O Hf O Hf O O O O Hf Hf O O Hf O O O Hf Hf Hf O O O O Hf O O Hf O O Hf Hf O O O O O O O O Hf O Hf O O O O Hf O O O Hf Hf O Hf O O Hf O Pa O O O O O O O Pa Pa O O Pa Pa O O O O O O O Pa Ga O O Ga", "tags": "01011100010100111110101100111011011000000010000101000001101110110101001122121222111121212111222212121112122211222112112212211112111212212221121211111111111111111111111111", "positions_angstrom": [[4.548, 9.423, 6.043], [9.885, 3.65, 8.992], [1.286, 8.733, 8.652], [0.669, 2.76, 9.346], [10.553, 1.564, 13.144], [3.691, 0.237, 9.812], [8.358, 1.677, 8.213], [8.595, 7.397, 7.506], [8.01, 4.345, 7.318], [4.791, 6.128, 9.978], [7.079, 8.586, 5.553], [0.363, 1.955, 10.688], [4.397, 6.359, 8.43], [4.321, 5.8, 6.933], [5.187, 8.491, 11.864], [6.775, 9.592, 15.572], [8.782, 8.543, 9.894], [5.786, 8.304, 15.846], [9.388, 0.38, 13.357], [0.946, 1.65, 8.195], [9.348, 7.301, 8.958], [2.76, 8.645, 7.964], [5.991, 1.385, 9.468], [1.182, 1.9, 12.07], [8.089, 6.135, 5.327], [7.242, 4.876, 5.974], [6.575, 9.303, 11.486], [4.387, 1.627, 9.457], [7.933, 4.807, 14.275], [6.336, 0.711, 5.071], [4.839, 7.592, 10.587], [3.705, 5.235, 10.824], [6.229, 2.314, 7.111], [6.291, 5.553, 10.074], [2.113, 3.306, 12.18], [0.662, 1.818, 6.584], [0.393, 9.435, 5.977], [3.767, 2.085, 8.045], [6.037, 2.273, 5.513], [2.039, 2.406, 6.008], [8.977, 3.139, 7.782], [6.831, 1.205, 8.111], [2.789, 10.086, 10.968], [0.237, 0.528, 5.678], [6.647, 10.227, 7.49], [4.456, 2.57, 5.372], [3.451, 2.866, 6.628], [8.108, 8.72, 11.372], [1.895, 8.942, 5.536], [2.942, 3.819, 10.815], [9.952, 2.892, 6.499], [6.951, 3.549, 5.001], [3.434, 4.455, 6.91], [9.718, 8.455, 5.384], [8.378, 7.651, 5.919], [4.108, 2.718, 10.606], [1.924, 3.76, 9.565], [3.227, 8.516, 6.39], [9.114, 9.752, 12.163], [1.527, 4.137, 15.138], [2.188, 0.664, 11.991], [3.613, 6.975, 6.063], [7.799, 7.084, 11.818], [7.791, 4.335, 11.718], [6.135, 9.835, 5.993], [8.848, 5.963, 9.716], [0.512, 7.299, 8.829], [3.804, 9.344, 12.0], [0.296, 9.447, 7.59], [5.799, 5.492, 6.367], [7.724, 5.682, 10.841], [1.599, 9.311, 10.159], [2.171, -0.689, 22.357], [6.006, 8.066, 21.878], [9.874, 6.261, 19.638], [0.803, -0.685, 23.83], [4.328, 4.558, 18.339], [10.008, 1.061, 23.457], [2.171, 6.311, 22.356], [10.008, 8.06, 23.46], [9.722, 4.297, 17.786], [1.873, 1.061, 18.302], [4.617, -0.666, 19.949], [4.372, 7.996, 18.245], [6.051, 6.314, 23.836], [8.29, 6.347, 18.341], [8.863, -0.689, 23.885], [5.77, 4.584, 19.783], [3.283, 1.061, 22.073], [11.02, 4.535, 19.784], [4.606, 2.737, 19.992], [4.422, 0.962, 18.08], [0.804, 6.314, 23.83], [8.863, 2.812, 23.884], [4.756, 8.06, 23.461], [7.42, 6.312, 22.362], [6.812, 1.616, 17.98], [0.756, 4.567, 21.872], [3.156, 9.756, 18.432], [8.531, 1.062, 22.074], [7.166, -0.488, 20.153], [9.92, 9.769, 20.022], [8.387, 2.857, 18.576], [2.171, 2.812, 22.356], [5.706, 8.049, 19.797], [8.862, 6.31, 23.886], [6.052, -0.687, 23.834], [8.532, 4.562, 22.073], [1.869, 8.013, 18.264], [5.742, 1.074, 19.748], [8.534, 8.061, 22.074], [6.052, 2.813, 23.836], [4.755, 4.561, 23.462], [3.767, 2.738, 16.458], [9.846, 2.897, 20.025], [4.756, 1.06, 23.463], [8.447, -0.711, 18.58], [7.17, 2.799, 20.227], [0.757, 8.066, 21.873], [6.005, 4.566, 21.878], [1.803, 4.461, 18.142], [0.803, 2.813, 23.828], [3.611, 2.812, 23.884], [3.087, 5.926, 13.837], [1.916, 9.772, 20.172], [10.987, 1.062, 19.754], [7.21, 8.057, 18.496], [7.42, -0.69, 22.362], [0.525, 5.776, 11.886], [9.446, 1.101, 18.32], [4.629, 6.313, 20.078], [3.611, -0.689, 23.884], [3.228, 6.323, 18.541], [0.756, 1.066, 21.871], [3.284, 8.062, 22.07], [1.894, 2.864, 20.186], [10.007, 4.561, 23.458], [7.42, 2.812, 22.362], [6.005, 1.067, 21.878], [3.212, 2.743, 18.51], [1.885, 6.233, 20.186], [3.61, 6.311, 23.883], [11.048, 8.056, 19.724], [3.283, 4.562, 22.072], [7.17, 6.76, 14.43], [9.74, 8.265, 17.998], [3.183, 6.204, 16.436], [5.808, 0.345, 15.333], [9.512, 7.188, 14.012], [4.978, 3.731, 13.189], [5.398, 5.818, 15.184], [8.059, 1.311, 13.523], [6.917, 3.144, 13.421], [3.699, 7.875, 15.207], [10.008, -0.365, 14.669], [7.965, 9.871, 16.635], [3.917, 4.344, 15.04], [0.886, 5.946, 13.694], [5.334, 7.714, 13.262], [3.136, 9.427, 16.324], [8.175, 6.834, 16.314], [1.538, 7.934, 14.544], [7.153, 6.258, 20.21], [10.788, 6.344, 16.088], [7.671, 8.916, 14.379], [10.016, 8.31, 15.696], [11.181, 4.676, 16.668], [7.2, 4.604, 18.285], [6.131, 3.053, 15.377], [5.494, 1.691, 16.539]]}, "run_times": ["melt and quench of 2 cells with the learned potential PET-MAD, 64 runs (170 atoms): 2,707 to 6,638 s each on 4 vCPUs (AMD EPYC, Intel Xeon).", "r²SCAN relaxation, 128 runs (170 atoms): 291 to 1,567 s each on 16 vCPUs (AMD EPYC, Intel Xeon).", "HSE06 single point, 4 runs (170 atoms): 476 to 1,054 s each on 16 vCPUs (AMD EPYC, Intel Xeon)."]}